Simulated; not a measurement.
{"formula": "CsTl2Bi2Cl9", "space_group": "P-3m1", "property": "refractive index and optical absorption", "method": {"name": "r²SCAN with spin–orbit coupling, by independent particles, with the shift that would give HSE06's gap without the coupling, and without excitons, local fields or phonons", "program": "dft", "known_error": "In our tests it missed 15 measured gaps of compounds of Tl, Pb or Bi by 0.4 eV on average, mostly too low, and eight refractive indices were 4% too high."}, "notes": ["Each transition is smeared by 0.1 eV, which limits how well an onset is placed.", "In our tests on five halides of Tl or Pb, HSE06's gap with the coupling was 0.4 to 1.0 eV narrower than the measured one.", "The remaining notes are on the crystal's structure and ground state.", "Without spin–orbit coupling, the gap in r²SCAN+rVV10 of a compound of Pb, Bi or Po can be far wider than the real one, as it is in PbTe and Bi₂Te₃.", "With spin–orbit coupling a gap in r²SCAN+rVV10 is usually too narrow, so it needn't be nearer the real one than the gap without."], "values": {"refractive_index_at_long_wavelengths": 2.08, "electronic_permittivity": 4.31, "refractive_index_at_589_nm": 2.21, "refractive_index_at_589_nm_by_polarisation": {"across c": 2.2, "along c": 2.24}, "birefringence_at_long_wavelengths": 0.039, "birefringence_at_589_nm": 0.046, "abbe_number": null, "onset_of_direct_absorption_at_1_per_μm_eV": 2.73, "onset_above_band_gap_eV": 0.18, "onset_of_direct_absorption_at_10_per_μm_eV": 3.03, "direct_absorption_at_589_nm_per_μm": 0, "efficiency_of_an_ideal_solar_cell_0.5_μm_thick_by_direct_absorption_percent": 7.4}, "structure": {"cell": {"a": 7.408, "c": 9.318}, "sites": [["Cs", "1a", 0, 0, 0], ["Tl", "2d", "1/3", "2/3", 0.3797], ["Bi", "2d", "1/3", "2/3", 0.8083], ["Cl", "3e", 0.5, 0, 0], ["Cl", "6i", 0.1664, 0.8336, 0.6514]], "relaxed_in": "r²SCAN+rVV10", "starting_structure": "a calculated one, made by putting other elements into a structure from the Materials Project or the Crystallography Open Database and relaxing it with the learned potential PET-OMat"}, "ground_state": {"method": "r²SCAN+rVV10", "program": "dft", "energy_above_hull_meV_per_atom": 44, "magnetic_order": "none"}, "notes_on_the_results": {"notes": ["Every transition is moved up by 0.42 eV, which without the coupling would make the least direct gap 3.78 eV, as in HSE06. The coupling narrows r²SCAN's least direct gap by 1.05 eV, to 2.31 eV, which the shift makes 2.73 eV. It narrows r²SCAN's band gap by 1.14 eV, and the same change turns the 3.69 eV in HSE06 into 2.55 eV.", "All polarisations reach 1 per μm together, at 2.73 eV.", "Up to 10 eV, the mean ε₂, smoothed by 0.1 eV, has peaks of 2.0 at 3.6 eV, 5.5 at 5.7 eV, 5.1 at 6.9 eV and 2.7 at 9.7 eV.", "The mean index rises by 0.1628 from 656 to 486 nm, for an Abbe number of 7.5, which doesn't count, since the crystal absorbs at or near those wavelengths.", "Sunlight (AM1.5G) offers 5.6 mA/cm² above the band gap of 2.55 eV, of which a film 500 nm thick on a mirror, with no reflection at its front, absorbs 3.6 by direct transitions. With only the radiative loss of a perfect absorber with that gap, a film's efficiency would be 7.4%.", "Without the coupling, by the same functional and shift, absorption would reach 1 per μm at 3.82 eV, which is 0.13 eV above its band gap of 3.69 eV; the spread between polarisations would be 0.11 eV; the index at 589 nm would be 2.11; the Abbe number would be 15.8; a film's efficiency would be 0.2%.", "The remaining notes are on the crystal's structure and ground state.", "The crystal's relaxation began in space group P321 with 14 atoms in the primitive cell, and ended within 0.03 Å of the higher symmetry of space group P-3m1."]}, "run_times": {"this_property": ["r²SCAN single point, 2 runs (14 atoms): 12 s (18 k-points) and 22 s (100 k-points) on 4 vCPUs (Intel Xeon).", "r²SCAN single point with band energies, 2 runs (14 atoms, 18 k-points): 15 s (bands at 24 k-points) and 19 s (bands at 14 k-points) on 4 vCPUs.", "HSE06 single point with band energies (14 atoms, 18 k-points, bands at 3 k-points): 36 s on 16 vCPUs (Intel Xeon).", "r²SCAN+SOC single point with band energies (14 atoms, 18 k-points, with a search for the band edges over many further k-points): 14 s on 16 vCPUs (Intel Xeon).", "r²SCAN+SOC single point with independent-particle optics (14 atoms, 72 k-points, 1,944-point k-mesh for the optics, 282 bands): 10 min on 16 vCPUs (Intel Xeon).", "r²SCAN single point with independent-particle optics (14 atoms, 72 k-points, 1,944-point k-mesh for the optics, 141 bands): 75 s on 16 vCPUs (Intel Xeon).", "r²SCAN single point with independent-particle optics (14 atoms, 36 k-points, 141 bands, k·p interpolation between the k-points): 39 s on 4 vCPUs (AMD EPYC).", "Together these used 3.5 vCPU-hours."]}}